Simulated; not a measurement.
{"formula": "Cu6PS5Br", "space_group": "R3c", "property": "refractive index and optical absorption", "method": {"name": "r²SCAN by independent particles, moved to HSE06's gap, without excitons, local fields, phonons or spin–orbit coupling", "program": "dft", "known_error": "In our tests on 54 crystals with direct gaps over 1.2 eV, it missed the refractive index measured below the gap by 3% on average, while Abbe numbers were about a quarter too high, and absorption near the edge was often only half the measured."}, "notes": ["The onsets share the error of HSE06's gap. In our tests on 80 compounds of Cu or Ag, HSE06 missed the measured gap by 0.35 eV on average, and was usually too narrow.", "The remaining notes are on the crystal's structure and ground state.", "A measured crystal that otherwise matches it is reported with a distortion to a lower symmetry, which the calculated one lacks.", "r²SCAN binds monovalent Cu in halides too weakly against divalent Cu and the metal, by 0.3 to 0.5 eV for each Cu atom in our tests against measurement. So it makes the real CuCl, CuBr and CuI unstable, and halides with less Cu too stable.", "r²SCAN puts Cu's and Ag's filled d levels too high, so such a compound's gap is typically 0.6 to 1.1 eV too narrow, and can close."], "caution": "Some of these results are doubtful; see the notes after them.", "structure": {"cell": {"a": 6.803, "c": 33.612}, "sites": [["Cu", "18b", 0.0166, 0.3955, 0], ["Cu", "18b", 0.1651, 0.3654, 0.0743], ["P", "6a", 0, 0, 0.2458], ["S", "6a", 0, 0, 0.1843], ["S", "6a", 0, 0, 0.3666], ["S", "18b", 0.0054, 0.4864, 0.9337], ["Br", "6a", 0, 0, 0.4956]], "relaxed_in": "r²SCAN", "starting_structure": "a measured one from the Crystallography Open Database"}, "values": {"refractive_index_at_long_wavelengths": 2.66, "electronic_permittivity": 7.09, "refractive_index_at_589_nm": 2.88, "refractive_index_at_589_nm_by_polarisation": {"across c": 2.87, "along c": 2.89}, "birefringence_at_long_wavelengths": 0.01, "birefringence_at_589_nm": 0.012, "abbe_number": null, "onset_of_direct_absorption_at_1_per_μm_eV": 2.62, "onset_above_band_gap_eV": 0.66, "onset_of_direct_absorption_at_10_per_μm_eV": 3.23, "direct_absorption_at_589_nm_per_μm": 0.11, "efficiency_of_an_ideal_solar_cell_0.5_μm_thick_by_direct_absorption_percent": 10.7}, "ground_state": {"method": "r²SCAN", "program": "dft", "energy_above_hull_meV_per_atom": 13, "magnetic_order": "none"}, "notes_on_the_results": {"notes": ["Every transition is moved up by 0.86 eV, which makes the least direct gap 1.96 eV, as in HSE06. That is also its band gap.", "The transition across r²SCAN's least direct gap, at Γ, is weak: its Kane energy 2|p|²/m is 0.11 eV, as a mean over polarisations (0.16 across c and 0.00 along c). That is summed over the 2 transitions within about 0.03 eV of the lowest. The first transition at that point whose mean Kane energy is 1 eV or more lies 0.69 eV higher.", "Direct absorption that is under 1 per μm, but can still matter in a thick piece, begins at the least direct gap of 1.96 eV.", "Some polarisation reaches 1 per μm at 2.45 eV, and at 2.64 eV all of them do, a spread of 0.19 eV. By axis, it is first reached at 2.64 eV across c and 2.45 eV along c.", "Up to 9 eV, the mean ε₂, smoothed, has a peak of 9.1 at 4.7 eV.", "Light of 589 nm lies above the direct gap, so the index there is the real part of a complex one, which we haven't tested and which can change fast with the wavelength. The mean index rises by 0.2208 from 656 to 486 nm, for an Abbe number of 8.5, which doesn't count, since the crystal absorbs at or near those wavelengths.", "Sunlight (AM1.5G) offers 15.5 mA/cm² above the band gap of 1.96 eV, of which a film 500 nm thick on a mirror, with no reflection at its front, absorbs 7.1. With only the radiative loss of a perfect absorber with that gap, a film's efficiency would be 10.7%.", "The remaining notes are on the crystal's structure and ground state.", "The crystal's relaxation began in space group Cc with 26 atoms in the primitive cell, and ended within 0.03 Å of the higher symmetry of space group R3c."]}, "run_times": {"this_property": ["HSE06 single point (26 atoms, 32 k-points): 7.3 min on 32 vCPUs (Intel Xeon).", "r²SCAN single point with independent-particle optics, 2 runs (26 atoms, 32 k-points): 60 s (1 k-point for the optics, 35 empty bands) and 39 min (90 empty bands) on 4 vCPUs (Intel Xeon).", "Together these used 6.6 vCPU-hours."]}}